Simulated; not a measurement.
{"formula": "Nb5Ru6Cu", "space_group": "Immm", "property": "plasma frequency and Fermi velocity", "method": {"name": "r²SCAN", "program": "The DFT code and BoltzTraP2 26.3.1", "known_error": "In our tests on 28 metals, its plasma frequencies missed the measured ones by 13% in the median and were mostly too high, most of all in the magnets Fe and FeSn, at 1.7 and 2.6 times the measured."}, "notes": ["BoltzTraP2 interpolated the bands from 4063 irreducible k-points. The sums over the Fermi surface are at 300 K, without spin–orbit coupling. The plasma frequency is Drude's, unscreened. All electrons are taken to have one mean free path λ, which isn't calculated. Correlations that make electrons heavier are left out."], "values": {"plasma_frequency_eV": 2.66, "rms_fermi_velocity_1e5_m_per_s": 2.46, "resistivity_times_mean_free_path_1e-16_ohm_m2": 20.4, "lowest_plasma_frequency_eV": 2.41, "highest_plasma_frequency_eV": 3.0, "resistivity_times_mean_free_path_along_best_axis_1e-16_ohm_m2": 15.7, "resistivity_times_mean_free_path_along_worst_axis_1e-16_ohm_m2": 24.3}, "structure": {"cell": {"a": 4.412, "b": 6.278, "c": 13.205}, "sites": [["Nb", "2a", 0, 0, 0], ["Nb", "4i", 0, 0, 0.3413], ["Nb", "4j", 0.5, 0, 0.1636], ["Ru", "4h", 0, 0.2493, 0.5], ["Ru", "8l", 0, 0.2502, 0.1695], ["Cu", "2d", 0.5, 0, 0.5]], "relaxed_in": "r²SCAN", "starting_structure": "a calculated one from the Alexandria database"}, "ground_state": {"method": "r²SCAN", "program": "dft", "energy_above_hull_meV_per_atom": 35, "magnetic_order": "none"}, "notes_on_the_results": {"notes": ["The plasma frequency is 3.00 eV along b, 2.53 along c and 2.41 along a, with a root mean square of 2.66. On their own k-mesh, these sums have 0.68 states per eV and atom at the Fermi level.", "The resistivity times λ is 15.7 × 10⁻¹⁶ Ω m² along b, 23.5 along c and 24.3 along a, with a harmonic mean of 20.4."]}, "run_times": {"this_property": ["r²SCAN single point with band energies, 14 runs (12 atoms, 243 k-points): from 7 s (bands at 192 k-points) to 35 s (bands at 813 k-points) on 16 vCPUs, summing to 4.8 min.", "BoltzTraP2, band interpolation and Boltzmann transport, 4 runs (12 atoms, 10 bands): from 3 s (77 irreducible k-points) to 14 s (1,331 irreducible k-points) on 4 vCPUs (AMD EPYC), summing to 27 s.", "BoltzTraP2, band interpolation and Boltzmann transport (12 atoms, 10 bands, 4,063 irreducible k-points): 51 s on 32 vCPUs (Intel Xeon).", "Together these used 1.8 vCPU-hours."]}}